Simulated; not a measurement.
{"formula": "Ti2TlC", "space_group": "P6_3/mmc", "property": "optical response and colour of a metal", "method": {"name": "r²SCAN", "program": "dft", "known_error": "In our tests on 21 metals, its reflectance near 633 nm missed the measured one by 4 percentage points in the median, but by 19 to 28 in copper, TiN and AuAl₂, and in an earlier test by 38 in VN."}, "notes": ["The spectrum is that of independent particles, without local fields or spin–orbit coupling. The free electrons' damping isn't calculated, but taken as 0.1 eV. The transitions between bands are smeared by 0.1 eV, and their lifetimes, which would smooth peaks and dips, are left out.", "A reflectance is a flat surface's at normal incidence, and the colour is that of its mirror reflection in daylight. They and ε are means over polarisations. The film is free-standing and has that mean ε, and the sunlight is AM1.5G. The sphere is far smaller than the wavelength, and a value for a range is a mean over photon energy.", "The lowest plasmon is taken as the first energy at which ε₁ rises through zero with an ε₂ under 2, or under 5 if that zero is sharp. The strongest peak of energy loss can lie far higher. Over 8 eV ε₁ often grazes zero, so the plasmon can be many eV wide, and another zero could have counted. Its energy hasn't been tested against measurement."], "structure": {"cell": {"a": 3.161, "c": 14.119}, "sites": [["Ti", "4f", "1/3", "2/3", 0.5777], ["Tl", "2c", "1/3", "2/3", 0.25], ["C", "2a", 0, 0, 0]], "relaxed_in": "r²SCAN", "starting_structure": "a calculated one from the Materials Project"}, "values": {"unscreened_plasma_energy_of_free_electrons_eV": 3.58, "least_unscreened_plasma_energy_over_polarisations_eV": 1.79, "polarisation_of_plasmon_and_onset": "across c", "lowest_plasmon_eV": 12.17, "interband_onset_eV": null, "reflectance_percent": {"450 nm": 45, "550 nm": 53, "633 nm": 54, "650 nm": 54}, "permittivity_at_633_nm": {"ε1": 4.9, "ε2": 23}, "interband_ε2": {"0.5 eV": 23, "0.75 eV": 36, "1 eV": 31, "1.25 eV": 25, "1.5 eV": 24, "2 eV": 23, "3 eV": 14, "5 eV": 11}, "colour_CIELAB": {"L*": 78, "a*": -1, "b*": 7, "C*": 7}, "sunlight_absorbed_by_an_opaque_piece_percent": 46, "daylight_through_a_10_nm_film_percent": 22, "width_of_hyperbolic_range_eV": 0.0, "absorption_of_a_small_sphere_in_water_um2_per_um3": {"400 to 700 nm": 14, "700 to 1350 nm": 4.6}, "mean_interband_ε2_from_800_to_2500_nm": 29}, "ground_state": {"method": "r²SCAN", "program": "dft", "energy_above_hull_meV_per_atom": 0, "magnetic_order": "none"}, "notes_on_the_results": {"notes": ["The free electrons' plasma energy is 3.58 eV (4.2 across c and 1.8 along c). The plasmon is given for light polarised across c, where the crystal conducts best. That polarisation's ε₁ first rises through zero at 0.60 eV, but with an ε₂ of 40 that is too damped to count as a plasmon. The lowest zero that is sharp, or has little loss, is the plasmon at 12.17 eV.", "Up to 8 eV, the mean ε₂ of the transitions between bands has local peaks of 38 at 0.8 eV, 19 at 3.5 eV and 15 at 4.5 eV. For light polarised across c, the ε₂ of the transitions between bands is already over 1 at 0.3 eV, the lowest energy that is looked at, so no onset is given. A clear window, in which it stays under 1 just above the plasmon, is looked for only where the plasmon lies under 5 eV.", "The absorption of a small sphere of it in water has no strong, clear peak between 0.5 and 5 eV, but rises to 51 μm² per μm³ by 5 eV. The sphere's plasmon needs ε₁ near −3.5 and a small ε₂.", "From 3.52 eV to 4.59 eV, ε₁ is negative for one polarisation and positive for another, and that is the widest of several such stretches. But to count as hyperbolic it has to be larger in size than ε₂ in both, and no such range is 0.05 eV wide. Within that stretch it comes nearest at 3.74 eV, where ε is −5.0 + 14i across c and 4.5 + 12i along c."]}, "run_times": {"this_property": ["r²SCAN single point with independent-particle optics (8 atoms, 588 k-points, 58 empty bands): 6.2 min on 4 vCPUs (AMD EPYC)."]}}